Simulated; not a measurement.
{"formula": "Tb6NiBr10", "space_group": "P-1", "property": "band gap", "method": {"name": "HSE06, without phonons or spin–orbit coupling", "program": "our DFT code", "known_error": "In our tests on eight compounds of Cr, Fe, Co or Ni without moments, HSE06's gap was always wider than the measured one, by 0.5 to 2.3 eV, about as much as it lay above plain r²SCAN's."}, "notes": ["Real 4f levels can lie within the gap, and absorb light below it.", "Coordinates of k are in the reciprocal axes of the conventional cell.", "The remaining notes are on the crystal's structure and ground state.", "Tb is calculated as trivalent, with its 4f electrons held in the core, so their moment and levels are left out. Its PAW file is pslibrary's, regenerated with an added f projector that was set by agreement with VASP."], "values": {"band_gap_eV": 0.78, "gap_type": "indirect", "valence_top_at": "zone-boundary point k = (0.5, 0, 0)", "conduction_bottom_at": "zone-boundary point k = (0.5, −0.5, 0)", "least_direct_gap_eV": 0.88, "least_direct_gap_at": "zone-boundary point k = (0.5, −0.5, 0)"}, "structure": {"cell": {"a": 7.196, "b": 8.998, "c": 8.997, "alpha": 108.64, "beta": 97.29, "gamma": 106.09}, "sites": [["Tb", "2i", 0.0248, 0.6997, 0.9051], ["Tb", "2i", 0.1212, 0.0412, 0.7513], ["Tb", "2i", 0.3643, 0.1383, 0.1795], ["Ni", "1a", 0, 0, 0], ["Br", "2i", 0.0888, 0.3703, 0.8192], ["Br", "2i", 0.2033, 0.7304, 0.6392], ["Br", "2i", 0.2676, 0.0856, 0.4646], ["Br", "2i", 0.3705, 0.4686, 0.2772], ["Br", "2i", 0.4492, 0.8168, 0.0885]], "relaxed_in": "r²SCAN+rVV10", "starting_structure": "a calculated one from the Materials Project"}, "ground_state": {"method": "r²SCAN+rVV10", "program": "our DFT code", "energy_above_hull_meV_per_atom": 0, "band_gap_eV": 0.5, "magnetic_order_without_4f_moments": "none"}, "run_times": {"this_property": ["Our DFT code, HSE06 single point with band energies (17 atoms, 16 k-points, bands at 6 k-points): 3.6 min on 32 vCPUs (AMD EPYC).", "Our DFT code, HSE06 single point (17 atoms, 16 k-points): 94 s on 32 vCPUs (AMD EPYC).", "Together these used 2.8 vCPU-hours."]}}